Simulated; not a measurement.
{"formula": "Cu2In2SeS3", "space_group": "C2", "property": "band gap under pressure", "method": {"name": "r²SCAN, from cells of slightly less and more volume with the shape and atoms relaxed, at 0 K", "program": "dft", "known_error": "In our tests of r²SCAN on nine mostly stiff crystals without moments, the gap's dE/d ln V was on average 1.0 eV from the measured one and its dE/dP 7 meV per GPa, though a soft crystal's error per GPa can be many times that."}, "notes": ["The remaining notes are on the crystal's structure and ground state.", "r²SCAN puts Cu's and Ag's filled d levels too high, so such a compound's gap is typically 0.6 to 1.1 eV too narrow, and can close."], "structure": {"cell": {"a": 12.567, "b": 5.592, "c": 5.586, "beta": 116.3}, "sites": [["Cu", "4c", 0.1324, 0, 0.3984], ["In", "4c", 0.1263, 0.4806, 0.8718], ["Se", "2a", 0, 0.7727, 0], ["S", "2b", 0, 0.2086, 0.5], ["S", "4c", 0.25, 0.7367, 0.7243]], "relaxed_in": "r²SCAN", "starting_structure": "a calculated one from the Open Quantum Materials Database"}, "values": {"gap_slope_with_pressure_meV_per_GPa": 40.5, "gap_slope_with_log_volume_eV": -2.85, "least_direct_gap_slope_with_log_volume_eV": -2.85, "hydrostatic_bulk_modulus_GPa": 70.3}, "ground_state": {"method": "r²SCAN", "program": "dft", "energy_above_hull_meV_per_atom": 3, "band_gap_eV": 0.29, "magnetic_order": "none"}, "notes_on_the_results": {"notes": ["With 1% less and more volume (steps of 0.01 in ln V), and the shape and atoms relaxed, the pressure changes by +0.72 and −0.69 GPa, which is a bulk modulus of 70.3 GPa. Each 1% of volume changes a by 0.32%, b by 0.33% and c by 0.35%, and the angles too.", "The r²SCAN gap changes by +29 meV when squeezed and by −28 meV when stretched, so dE/d ln V is −2.85 eV and dE/dP is 40.5 meV per GPa.", "The gap stays direct, so the least direct gap has nearly the same slope."]}, "run_times": {"this_property": ["r²SCAN relaxation in a fixed cell, 7 runs (8 atoms, 216 k-points): from 13 s (1 step) to 64 s (6 steps) on 16 vCPUs (AMD EPYC), summing to 4.1 min.", "r²SCAN single point with band energies, 3 runs (8 atoms, 128 k-points): from 11 s (bands at 172 k-points) to 19 s (bands at 196 k-points) on 16 vCPUs (AMD EPYC), summing to 44 s.", "Together these used 77 vCPU-minutes."]}}